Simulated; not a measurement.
{"formula": "BaSrNF", "space_group": "R3m", "property": "surface energy and band edges", "of": {"face": "(0 1 -1 2)", "terminations": ["Ba, with N at 0.57 Å beneath it as cut", "F, with Sr at 0.56 Å beneath it as cut"]}, "method": {"name": "r²SCAN on a slab", "program": "dft"}, "notes": ["The cut breaks 3.8 Ba–F (3.09 Å), 3.8 Ba–N (2.65 Å), 3.8 Sr–F (2.68 Å) and 3.8 Sr–N (2.62 Å) bonds per nm², for the two new faces together.", "The slab's two sides differ, so its energy and stress are their means, and any pair of numbers is in the order of the terminations.", "The slab is bare and stoichiometric. A learned potential (PET-OMat) chose its cut.", "The remaining notes are on the crystal's structure and ground state.", "The gap in r²SCAN is typically 20 to 30% too narrow, by our tests."], "caution": "Some of these results are doubtful; see the notes after them.", "structure": {"cell": {"a": 3.795, "c": 19.904}, "sites": [["Ba", "3a", 0, 0, 0], ["Sr", "3a", 0, 0, 0.1864], ["N", "3a", 0, 0, 0.5921], ["F", "3a", 0, 0, 0.776]], "relaxed_in": "r²SCAN", "starting_structure": "a calculated one from the Alexandria database", "slab": {"atoms": 28, "thickness_A": 21.8, "surface_cell": {"a": 3.79, "b": 6.99, "gamma": 90.0}}}, "values": {"mean_surface_energy_J_per_m2": null, "ionisation_energy_eV": null, "electron_affinity_eV": null}, "ground_state": {"method": "r²SCAN", "program": "dft", "energy_above_hull_meV_per_atom": 16, "magnetic_order": "none"}, "notes_on_the_results": {"notes": ["As cut, the slab has an electric field inside, from a polar cut or from charge that passes between its sides, and it wasn't relaxed. Another termination of this face needn't have one. Such a field tilts a slab's levels, and makes its energy depend on its thickness. So its figures are unreliable, and none is given as a value."], "on_the_method": {"known_error": "None applies, since it gives no value."}}, "run_times": {"this_property": ["The learned potential PET-OMat, first guess at the structure, which DFT may not use (4 atoms): 13 s on 4 vCPUs (AMD EPYC).", "The learned potential PET-OMat, screening and relaxations of candidate slabs, 6 runs (at most 128 atoms): from 26 s (1 face) to 2.3 min (13 faces) on 16 vCPUs (AMD EPYC), summing to 5.3 min.", "r²SCAN single point, 19 runs: from 11 s (24 atoms, 24 k-points, cell with vacuum) to 4.1 min (80 atoms, 40 k-points, cell with vacuum) on 16 vCPUs (AMD EPYC), summing to 20 min.", "r²SCAN single point, 15 runs: from 6 s (4 atoms, 144 k-points) to 98 s (4 atoms, 2,400 k-points) on 4 vCPUs (AMD EPYC), summing to 6.9 min.", "r²SCAN relaxation in a fixed cell, 2 runs (cell with vacuum): 20 s (28 atoms, 9 k-points, 5 steps) and 66 s (40 atoms, 16 k-points, 8 steps) on 16 vCPUs (AMD EPYC).", "r²SCAN single point with band energies (40 atoms, 25 k-points, bands at 20 k-points, cell with vacuum): 64 s on 16 vCPUs (AMD EPYC).", "r²SCAN single point with band energies (4 atoms, 108 k-points, bands at 1 k-point): 5 s on 4 vCPUs (AMD EPYC).", "HSE06 single point with band energies (4 atoms, 108 k-points, bands at 2 k-points): 11 s on 16 vCPUs (AMD EPYC).", "HSE06 single point (28 atoms, 9 k-points, cell with vacuum): 43 s on 16 vCPUs (AMD EPYC).", "Together these used 8.2 vCPU-hours.", "These runs were for 9 cuts of its faces together."]}}